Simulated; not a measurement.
{"formula": "KBiHgSe3", "space_group": "P2_1/m", "property": "Bader charges", "method": {"name": "r²SCAN+rVV10, with Bader's analysis of the density", "program": "our DFT code", "known_error": "In our tests on over 100 crystals, our DFT code's and VASP's mean charges of an element differed by 0.01 e in the median, and by about 0.3 e at most, in perchlorates, where our DFT code's match a calculation with all the electrons."}, "notes": ["Sites are numbered by element in the order of the structure's list, and are given only where an element's atoms differ by 0.05 e or more.", "A Bader charge is not an oxidation state: in a salt it's usually smaller, and in an alloy it also counts how the atoms share the space.", "Our own script averages the atoms' charges, and gives any maximum of the density on a bond between two like atoms of a non-metal or metalloid to those atoms.", "The values leave out spin–orbit coupling.", "The remaining notes are on the crystal's structure and ground state.", "Without spin–orbit coupling, the gap in r²SCAN+rVV10 of a compound of Pb, Bi or Po can be far wider than the real one, as it is in PbTe and Bi₂Te₃.", "With spin–orbit coupling a gap in r²SCAN+rVV10 is usually too narrow, so it needn't be nearer the real one than the gap without."], "structure": {"cell": {"a": 8.828, "b": 4.286, "c": 9.883, "beta": 103.58}, "sites": [["K", "2e", 0.1973, 0.25, 0.2459], ["Bi", "2e", 0.6691, 0.25, 0.1275], ["Hg", "2e", 0.099, 0.25, 0.6138], ["Se", "2e", 0.1048, 0.25, 0.8828], ["Se", "2e", 0.5575, 0.25, 0.8448], ["Se", "2e", 0.7711, 0.25, 0.4771]], "relaxed_in": "r²SCAN+rVV10", "starting_structure": "a calculated one from the Alexandria database"}, "values": {"mean_charges_e": {"K": 0.82, "Bi": 1.16, "Hg": 0.32, "Se": -0.77}, "charges_of_unlike_sites_e": {"Se1": -0.78, "Se2": -0.87, "Se3": -0.66}, "mean_basin_volumes_Å3": {"K": 21.6, "Bi": 23.8, "Hg": 24.2, "Se": 36.0}}, "ground_state": {"method": "r²SCAN+rVV10", "program": "our DFT code", "energy_above_hull_meV_per_atom": 43, "magnetic_order": "none"}, "notes_on_the_results": {"notes": ["The basins leave out 2% of the cell, where the density is under 0.001 electrons per bohr³."]}, "run_times": {"this_property": ["Our DFT code, r²SCAN+rVV10 single point with Bader charges (12 atoms, 100 k-points): 18 s on 16 vCPUs (Intel Xeon)."]}}